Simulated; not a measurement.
{"formula": "Sr2Ca2BiSbO", "space_group": "I4mm", "property": "Pockels effect", "method": {"name": "r²SCAN perturbation theory for χ⁽²⁾, the Raman tensors and the Born charges, and r²SCAN+rVV10 finite displacements for the vibrations at Γ, in a clamped cell at 0 K and at low optical frequency", "program": "The DFT code, with our own scripts for combining those by Veithen, Gonze and Ghosez's formula", "known_error": "In our tests on three crystals whose gaps in r²SCAN are under 1.5 eV, CdSe's r was 0.9 times the measured one, GaAs's 1.4 times, and CuCl's had the wrong sign."}, "notes": ["r is in Voigt's notation, with x, y and z along a, b and c. Symmetry gives the entries that aren't listed, and all change sign in the inverted crystal.", "Each largest value is over all polarisations of the light and directions of the field. The field's sense, which isn't given, is the one that makes r positive, and its parts' signs follow that.", "A field E changes the refractive index n by −n³rE/2.", "If spin–orbit coupling, which this response leaves out, makes the real gap narrower than r²SCAN's is without it, the electrons' response is probably larger, and if it closes or inverts the gap these values don't hold.", "Where a cation has a lone pair, as Pb, Bi and Sn can, r²SCAN can greatly overstate the polar distortion, as it did in PbTiO₃ and Sn₂P₂S₆.", "The tests that give the known error had no compound of Bi.", "The remaining notes are on the crystal's structure and ground state.", "Without spin–orbit coupling, the gap in r²SCAN+rVV10 of a compound of Pb, Bi or Po can be far wider than the real one, as it is in PbTe and Bi₂Te₃.", "With spin–orbit coupling a gap in r²SCAN+rVV10 is usually too narrow, so it needn't be nearer the real one than the gap without."], "values": {"largest_r_pm_per_V": 1.14, "largest_n3r_pm_per_V": 26.2, "largest_n3r_over_the_permittivity_along_the_field_pm_per_V": 1.33, "of_the_largest_r": {"light_polarised": "at θ = 90° from z, at any φ", "field": "along c", "electrons_part_pm_per_V": -0.03, "ions_part_pm_per_V": 1.17, "clamped_permittivity_along_the_field": 19.8, "vibrations_that_give_most": [{"frequency_cm-1": 87, "part_pm_per_V": 1.4, "kinetic_energy": "60% on Sr and 34% on Bi"}, {"frequency_cm-1": 118, "part_pm_per_V": -0.52, "kinetic_energy": "91% on Sr"}, {"frequency_cm-1": 298, "part_pm_per_V": 0.34, "kinetic_energy": "53% on O and 42% on Ca"}]}, "r_pm_per_V": {"r13": 1.14, "r51": 0.06, "r33": 0.02}, "electrons_parts_pm_per_V": {"r13": -0.03, "r51": -0.03, "r33": -0.22}, "ions_parts_pm_per_V": {"r13": 1.17, "r51": 0.09, "r33": 0.24}, "refractive_indices_for_light_polarised": {"across c": 2.844, "along c": 2.708}}, "structure": {"cell": {"a": 4.792, "c": 16.982}, "sites": [["Sr", "2a", 0, 0, 0], ["Sr", "2a", 0, 0, 0.3298], ["Ca", "4b", 0, 0.5, 0.1621], ["Bi", "2a", 0, 0, 0.798], ["Sb", "2a", 0, 0, 0.5299], ["O", "2a", 0, 0, 0.1606]], "relaxed_in": "r²SCAN+rVV10", "starting_structure": "a calculated one from the Open Quantum Materials Database"}, "ground_state": {"method": "r²SCAN+rVV10", "program": "dft", "energy_above_hull_meV_per_atom": 1, "magnetic_order": "none"}, "notes_on_the_results": {"notes": ["The electrons' response keeps r²SCAN's own gap, which is about 1.2 eV on its k-mesh, though a mesh can miss the band edges. The cell is clamped, as above its acoustic resonances, so the part that a piezoelectric strain adds is left out.", "The product n³r is largest for about the same light and field as r.", "The ratio of n³r to the clamped permittivity along the field is largest for about the same light and field as r."]}, "run_times": {"this_property": ["r²SCAN DFPT Raman tensors and χ⁽²⁾ with their ground state (7 atoms, 5×5×5 k-mesh, 10×10×10 k-mesh for the density and further k-points of its own for the field's response): 2.2 min on 16 vCPUs (AMD EPYC).", "r²SCAN+rVV10 finite-difference Γ-point phonons with their ground state (7 atoms, 147 k-points): 41 s on 16 vCPUs (AMD EPYC).", "r²SCAN DFPT permittivity and Born charges with their ground state (7 atoms, 147 k-points, 1,176-point k-mesh for the density and further k-points of its own for the field's response): 71 s on 16 vCPUs (AMD EPYC).", "Together these used 66 vCPU-minutes."]}}